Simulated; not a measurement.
{"title": "Further dissociation, on bare Ta(110): first W(CO)₆ dissociates at its bond to CO; and in this step the fragment gives CO to the face", "sort": "further dissociation", "process": "Steps of this sort occur in chemical vapour and atomic layer deposition. These molecules and this surface are one of many combinations that were calculated for comparison, and need not be a working process.", "equation": "W(CO)₅* → W(CO)₄* + CO*", "notation": "A star marks what is bound to the surface. CO is carbonyl.", "surface": "bare Ta(110), carrying the product of W(CO)₆ → W(CO)₅* + CO*. Its W atom is bonded to four Ta of the face's own", "molecules": ["W(CO)₆, hexacarbonyltungsten"], "series": [{"series": "on several surfaces: first W(CO)₆ dissociates at its bond to CO; and in this step the fragment gives CO to the face", "what_changes": "the surface", "here": "bare Ta(110)"}, {"series": "on bare Ta(110): first WL₆ dissociates at its bond to L; and in this step the fragment gives L to the face", "what_changes": "the ligand L", "here": "CO"}, {"series": "on bare Ta(110): W(CO)₆ loses one CO after another, the first as it arrives from the gas", "what_changes": "the number of ligands already lost", "here": 1}], "method": {"slab": "The slab was cut from the bulk crystal, with 4 atomic layers. The lowest 2 are held at the bulk's places. The cell has r²SCAN+rVV10's own lattice constants. For this record DFT relaxed all but the 32 held atoms of the slab's 77 (Ta₆₄WC₆O₆), in a periodic cell of 11.41 by 11.41 Å at 109° (1.23 nm²) that is 25 Å high.", "dft": "Plane-wave PAW DFT in our DFT code, with a cutoff of 540 eV (around which the plane waves fade out), a 3×3 mesh of k-points shifted from Γ by 0.5 and 0.5 of a step, Gaussian smearing of 0.2 eV and a dipole correction. Structures were converged on r²SCAN+rVV10's own forces, to 0.03 eV/Å unless a doubt says otherwise, by our optimiser, in which a learned potential only chooses the next point. Each energy is then a single point with a search for lower electronic states, magnetic ones included. The values in rev-vdW-DF2 and RPBE are such single points on r²SCAN+rVV10's structures, and not those methods' own minima or saddles. RPBE has no dispersion term, so can put a state that dispersion binds, as it does a large adsorbed molecule, far too high.", "search": "Paths were searched with the potential PET-MAD (PET-MAD-S 1.6, learned from r²SCAN without spin), with D3(BJ) added. From 12 choices of reacting atoms it relaxed 191 poses with the bonds half made, tried to climb from 25 of them to saddles, and drove the bonds from 20 other starts, and found 13 paths, repeats included. The choices were of these sorts: towards a Ta atom bonded to two C, ten Ta and one W; towards a Ta atom bonded to two C, two O, ten Ta and one W; towards a Ta atom bonded to one C, one O and ten Ta. A second learned potential made 135 further searches for saddles. 4 of the lowest paths were then tried in DFT. The record gives one that runs downhill from the gas if there is one, and otherwise the lowest, preferring those without side reactions. Each saddle has a negative curvature in DFT, and was followed down on both sides. A lower path, or another reaction altogether, may exist.", "zero_point_terms": "They are harmonic, from the vibrations of 10 atoms at and around the reacting bonds, with all the others held. Each is for r²SCAN+rVV10's own states, and needn't suit a method whose value is between others.", "warnings": "The optimiser's points go through the program's interface for dynamics, which can warn of a trajectory's energy whenever the search jumps to an unrelated structure. A real change of electronic state at a given structure shows against its single point, and is then listed as a doubt."}, "known_errors": ["This sort of step hasn't been checked against measurements. Where 17 of our saddles' energies from the gas were set against experiments, mostly for small molecules on silicon and metals, r²SCAN+rVV10 was off by 0.38 eV on average (70% of their mean size), and too low in 16. On the same structures the error was 0.30 eV (55%) in rev-vdW-DF2, 0.28 eV (51%) in RPBE.", "In 97 random steps of this kind, searched with one potential, a second search with twice the tries found a path more than 0.1 eV lower, or one with no barrier, in 16, where barriers averaged 0.9 eV. Three slower ones hadn't ended, and neither search can find a mechanism that wasn't among its routes.", "On our structures, mostly of non-metals, VASP's single points repeated 133 of r²SCAN+rVV10's barriers to 0.008 eV on average (1% of their mean size), and 159 reaction energies to 0.012 eV (1%). A finer k-mesh moved such values by under 0.01 eV on average (under 1%), and by 0.17 eV at most.", "Energies are electronic ones, extrapolated to no smearing, with no zero-point, thermal or entropy terms and no spin–orbit coupling. They hold for this slab and coverage, and the slab's size wasn't varied for this case."], "doubts": ["Some of these results are doubtful; see the notes after them."], "reacting_bonds": {"site_and_mechanism": "towards a Ta atom bonded to one C, one O and ten Ta", "bonds_to_break": ["W65–C68"]}, "outcome": "One saddle was found on the path.", "values": [{"quantity": "barrier"}, {"quantity": "reverse barrier"}, {"quantity": "reaction energy", "definition": "The energy of the path's end less that of the surface before the step. It's negative where the step releases energy. The product is the minimum in which this path ends, and may not be the lowest.", "eV": {"r²SCAN+rVV10": 1.16, "rev-vdW-DF2": 1.09, "RPBE": 1.07}, "agreement": "The slab's 2 methods with dispersion agree on the sign, and span 0.07 eV, or 6% of r²SCAN+rVV10's value. RPBE, without dispersion, has the same sign as r²SCAN+rVV10.", "zero_point_term_to_add_eV": {"r²SCAN+rVV10": -0.01}}, {"quantity": "reaction energy to the lowest product found", "definition": "The same equation's energy, to the lowest product of a separate search over sites and conformers, which a learned potential proposed and DFT relaxed. No path to that product was calculated. This case's series take this value. Its route or site, before it relaxed: towards a Ta atom bonded to two C, ten Ta and one W. In it W65 is bonded to C76, C68, C72, C74, Ta62, Ta51, Ta63 and Ta50; C70 is bonded to O71, Ta56, Ta60 and Ta55.", "eV": {"r²SCAN+rVV10": -0.97, "rev-vdW-DF2": -0.62, "RPBE": -0.36}, "agreement": "The slab's 2 methods with dispersion agree on the sign, and span 0.35 eV, or 36% of r²SCAN+rVV10's value. RPBE, without dispersion, has the same sign as r²SCAN+rVV10."}], "states": {"about": "All of these are r²SCAN+rVV10's, unless a key names another method. An atom's number is its place in the cell, and a bonded neighbour is any atom within about 1.3 times the sum of the covalent radii, which at a saddle can be a mere contact. Energies count from the surface before the step, with any arriving gas far away. An imaginary wavenumber is from DFT's curvature along a direction that the optimiser's model gave, so its size is a lower limit. Stiff vibrations are the harmonic ones above 1300 cm⁻¹, of the atoms around the reacting bonds alone. A d band's centre is taken from 10 eV below the Fermi level to 5 eV above. The dipole is the whole cell's, and is positive where its positive end is on top.", "in_order": [{"state": "the surface before the step", "is": "a minimum", "energy_eV": 0.0, "lengths_Å": {"W65–C68": 2.13}, "stiff_vibrations_per_cm": [1575, 1613], "bonded_neighbours_Å": {"W65": "C70 2.00, C76 2.05, C68 2.13, C74 2.25, C72 2.25, Ta62 2.72, Ta51 2.81, Ta63 3.04, Ta50 3.24", "C68": "O69 1.39, Ta62 2.12, Ta63 2.21, Ta58 2.31, W65 2.13"}, "bader_charges_e": {"W65": 1.27, "C68": -0.54}, "work_function_eV": 5.06, "d_band_centres_from_the_fermi_level_eV": {"W65": -1.16}, "dipole_e_Å": -0.03}, {"state": "the path's start", "is": "a minimum", "energy_eV": 0.0, "lengths_Å": {"W65–C68": 2.13}}, {"state": "the saddle", "is": "a saddle", "energy_eV": 1.21, "lengths_Å": {"W65–C68": 2.92}, "imaginary_wavenumber_per_cm": 111, "stiff_vibrations_per_cm": [1555, 1599], "bonded_neighbours_Å": {"W65": "C76 2.00, C70 2.01, C74 2.20, C72 2.21, Ta62 2.69, Ta51 2.77, Ta63 3.09, Ta50 3.13", "C68": "O69 1.35, Ta58 2.10, Ta63 2.22, Ta62 2.31, Ta59 2.54"}, "bader_charges_e": {"W65": 1.13, "C68": -0.44}, "work_function_eV": 5.29, "dipole_e_Å": -0.18, "other_bonds_since_the_reactants": "Ta59–C68 formed, and Ta58–O69 parted"}, {"state": "the path's end", "is": "a minimum", "energy_eV": 1.16, "lengths_Å": {"W65–C68": 3.3}, "stiff_vibrations_per_cm": [1554, 1597], "bonded_neighbours_Å": {"W65": "C70 2.01, C76 2.01, C72 2.20, C74 2.20, Ta62 2.72, Ta51 2.72, Ta50 3.13, Ta63 3.13", "C68": "O69 1.34, Ta58 2.02, Ta63 2.24, Ta59 2.36, Ta62 2.44"}, "bader_charges_e": {"W65": 1.09, "C68": -0.44}, "work_function_eV": 5.3, "dipole_e_Å": -0.19, "other_bonds_since_the_reactants": "Ta59–C68 formed, and Ta58–O69 parted"}]}, "structures": {"about": "Positions in Å of the reacting groups and the atoms that hold them, with the vacuum along +z. The slab is periodic in its plane, so two bonded atoms may be printed a cell apart. The minima and saddles are r²SCAN+rVV10's.", "the path's start": "Ta58 -2.92 8.08 12.96; Ta59 -3.75 10.87 12.91; Ta62 -0.15 7.90 12.90; Ta63 -0.91 10.73 12.88; W65 0.68 9.33 15.05; C68 -1.28 9.05 14.27; O69 -2.46 9.78 14.33", "the saddle": "Ta58 -3.04 7.89 12.88; Ta59 -3.69 10.73 12.99; Ta62 -0.27 8.00 13.01; Ta63 -0.87 10.83 12.91; W65 0.81 9.37 15.05; C68 -1.92 9.23 14.04; O69 -2.27 10.44 14.55", "the path's end": "Ta58 -3.06 7.86 12.84; Ta59 -3.74 10.74 12.96; Ta62 -0.24 8.05 13.05; Ta63 -0.85 10.84 12.95; W65 0.95 9.41 15.08; C68 -2.14 9.29 13.93; O69 -2.29 10.48 14.53"}, "notes_on_the_results": {"doubts": ["The prepared surface is metastable. In r²SCAN+rVV10 the step before also gave a product 2.24 eV lower, in which a further proton or ligand had moved."]}, "run_times": ["search for the lowest product with the learned potential PET-MAD and D3(BJ), 2 runs (77 atoms): 174 to 423 s each on 16 vCPUs (AMD EPYC, Intel Xeon).", "first guesses at the step's saddles with the learned potential PET-MAD and D3(BJ), 2 runs (77 atoms): 156 to 360 s each on 16 vCPUs (AMD EPYC).", "relaxations with a learned potential, and not DFT, 2 runs (77 atoms): 25 to 103 s each on one shared H100.", "checks of the proposed structures with the learned potential PET-MAD and D3(BJ), 3 runs (77 atoms): 22 to 191 s each on 8 vCPUs (AMD EPYC, Intel Xeon).", "r²SCAN+rVV10 relaxation in our DFT code, with the learned potential PET-MAD choosing the steps, 9 runs (64 to 77 atoms): 301 to 3,416 s each on 16 vCPUs (AMD EPYC, Intel Xeon).", "r²SCAN+rVV10 single point in our DFT code, with a search for lower electronic states, 12 runs (64 to 77 atoms): 1,685 to 11,452 s each on 16 vCPUs (AMD EPYC, AMD EPYC 9755, Intel Xeon, Intel Xeon 6975P-C).", "r²SCAN+rVV10 relaxation of a molecule in our DFT code, with the learned potential PET-MAD choosing the steps, 2 runs (13 atoms): 105 to 215 s each on 8 vCPUs (AMD EPYC).", "r²SCAN+rVV10 single point of a molecule in our DFT code, with a search for lower electronic states (13 atoms): 50 s on 8 vCPUs (AMD EPYC).", "search for the step's paths with the learned potential PET-MAD and D3(BJ) (77 atoms): 3,190 s on 16 vCPUs (AMD EPYC).", "searches for saddles and their ends with a learned potential, and not DFT, 3 runs (77 atoms): 9 to 145 s each on one shared H100.", "turning groups about their bonds, with no energies: 4 s on 4 vCPUs (Intel Xeon).", "r²SCAN+rVV10 search for saddles and their ends in our DFT code, with the learned potential PET-MAD choosing the steps (77 atoms): 5,618 s on 16 vCPUs (AMD EPYC).", "rev-vdW-DF2 single point in our DFT code, with a search for lower electronic states, 2 runs (77 atoms): 1,258 to 1,489 s each on 16 vCPUs (Intel Xeon 6975P-C).", "RPBE single point in our DFT code, with a search for lower electronic states, 2 runs (77 atoms): 885 to 1,290 s each on 16 vCPUs (AMD EPYC, Intel Xeon 6975P-C).", "rev-vdW-DF2 single points on 2 structures in our DFT code, with a search for lower electronic states (77 atoms): 3,048 s on 16 vCPUs (AMD EPYC 9755).", "a run of our DFT code that needed more memory (77 atoms): 979 s on 16 vCPUs (Intel Xeon).", "RPBE single points on 2 structures in our DFT code, with a search for lower electronic states (77 atoms): 1,710 s on 32 vCPUs (Intel Xeon).", "r²SCAN+rVV10 force constants by finite differences in our DFT code, 3 runs (77 atoms): 5,131 to 8,023 s each on 16 vCPUs (AMD EPYC 9755, Intel Xeon)."]}